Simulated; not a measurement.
{"formula": "Zr3NiIr2Al3", "space_group": "P-62m", "property": "Bader charges", "method": {"name": "r²SCAN, with Bader's analysis of the density", "program": "our DFT code", "known_error": "In our tests on over 100 crystals, our DFT code's and VASP's mean charges of an element differed by 0.01 e in the median, and by about 0.3 e at most, in perchlorates, where our DFT code's match a calculation with all the electrons."}, "notes": ["A Bader charge is not an oxidation state: in a salt it's usually smaller, and in an alloy it also counts how the atoms share the space.", "Our own script averages the atoms' charges, and gives any maximum of the density on a bond between two like atoms of a non-metal or metalloid to those atoms.", "Electrons between the atoms, as in an electride, count as an atom's unless the density has a maximum there.", "The values leave out spin–orbit coupling."], "values": {"mean_charges_e": {"Zr": 1.65, "Ni": -2.99, "Ir": -2.96, "Al": 1.33}, "mean_basin_volumes_Å3": {"Zr": 13.5, "Ni": 25.0, "Ir": 28.7, "Al": 9.5}}, "structure": {"cell": {"a": 7.117, "c": 3.452}, "sites": [["Zr", "3f", 0.404, 0, 0], ["Ni", "1a", 0, 0, 0], ["Ir", "2d", "1/3", "2/3", 0.5], ["Al", "3g", 0.7535, 0, 0.5]], "relaxed_in": "r²SCAN", "starting_structure": "a calculated one from the Open Quantum Materials Database"}, "ground_state": {"method": "r²SCAN", "program": "our DFT code", "energy_above_hull_meV_per_atom": 12, "magnetic_order": "none"}, "run_times": {"this_property": ["Our DFT code, r²SCAN single point with Bader charges (9 atoms, 686 k-points): 31 s on 4 vCPUs (AMD EPYC)."]}}